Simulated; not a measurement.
{"formula": "AgMgF3", "space_group": "Pnma", "property": "refractive index and optical absorption", "method": {"name": "r²SCAN by independent particles, moved to HSE06's gap, without excitons, local fields, phonons or spin–orbit coupling", "program": "dft", "known_error": "In our tests on 54 crystals with direct gaps over 1.2 eV, it missed the refractive index measured below the gap by 3% on average, while Abbe numbers were about a quarter too high, and absorption near the edge was often only half the measured."}, "notes": ["The onsets rest on HSE06's gap, which is too narrow in such halides, and leave out excitons, which lower a real edge and so take back part of that error. In our tests on five, that gap lay from 1.5 eV under the measured edge of absorption to 0.3 above it.", "The remaining notes are on the crystal's structure and ground state.", "r²SCAN puts Cu's and Ag's filled d levels too high, so such a compound's gap is typically 1 to 2 eV too narrow, and can close."], "caution": "Some of these results are doubtful; see the notes after them.", "values": {"refractive_index_at_long_wavelengths": 1.57, "electronic_permittivity": 2.46, "refractive_index_at_589_nm": 1.58, "birefringence_at_long_wavelengths": 0.002, "birefringence_at_589_nm": 0.002, "abbe_number": 64, "onset_of_direct_absorption_at_1_per_μm_eV": 5.03, "onset_above_band_gap_eV": 0.77, "onset_of_direct_absorption_at_10_per_μm_eV": 6.98, "direct_absorption_at_589_nm_per_μm": 0, "efficiency_of_an_ideal_solar_cell_0.5_μm_thick_by_direct_absorption_percent": 0.0}, "structure": {"cell": {"a": 5.539, "b": 7.773, "c": 5.53}, "sites": [["Ag", "4c", 0.015, 0.25, 0.5044], ["Mg", "4a", 0, 0, 0], ["F", "4c", 0.4925, 0.25, 0.4299], ["F", "8d", 0.2307, 0.5364, 0.2694]], "relaxed_in": "r²SCAN", "starting_structure": "a calculated one from the Alexandria database"}, "ground_state": {"method": "r²SCAN", "program": "dft", "energy_above_hull_meV_per_atom": 0, "magnetic_order": "none"}, "notes_on_the_results": {"notes": ["Every transition is moved up by 1.51 eV, which makes the least direct gap 4.26 eV, as in HSE06. That is also its band gap.", "The transition across r²SCAN's least direct gap, at Γ, is forbidden or nearly so: its Kane energy 2|p|²/m is under 0.01 eV. The first transition at that point whose mean Kane energy is 1 eV or more lies 2.57 eV higher.", "Direct absorption that is under 1 per μm, but can still matter in a thick piece, begins at the least direct gap of 4.26 eV.", "The polarisations' onsets lie close together: their spread, from where one reaches 1 per μm to where all do, is 0.06 eV.", "Up to 11 eV, the mean ε₂, smoothed by 0.1 eV, has a peak of 0.95 at 7.8 eV.", "Spin–orbit coupling, which is left out, narrows the least direct gap by 0.15 eV, and may move the onsets by as much."]}, "run_times": {"this_property": ["HSE06 single point with band energies (20 atoms, 32 k-points, bands at 1 k-point): 29 s on 16 vCPUs (AMD EPYC).", "r²SCAN single point with independent-particle optics, 2 runs (20 atoms, 72 k-points): 18 s (1 k-point for the optics, 31 empty bands) and 7.8 min (55 empty bands, k·p interpolation between the k-points) on 4 vCPUs (AMD EPYC).", "Together these used 40 vCPU-minutes."]}}